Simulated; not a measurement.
{"formula": "RhPd3Pt2", "space_group": "P4/mmm", "property": "magnetic ground state among collinear orders", "method": {"name": "r²SCAN", "program": "dft", "known_error": "On metals with no moment on V to Ni or in an f shell in our tests, it told rightly whether a magnet has a net moment or is an antiferromagnet in 4 of 7, gave moments to 7 of 18 that have no magnetic order, and made weak magnets' moments several times too large. Its competing phases and elements may have used any of our builds. Put on one zero, their energies agreed within 0.13 meV per atom in nine of ten, but about one magnetic run in fifty ended in another state."}, "notes": ["The moments are spins alone, and a site's is that within a sphere whose radius is about 0.4 of its atom's shortest bond.", "A label such as Pd1 counts that element's sites, in the structure's order.", "The values with spin–orbit coupling rest on a further run, with no atom moved and the spins started along c. All the others leave it out.", "The magnetic orders were compared without spin–orbit coupling, which is strong on Rh, and can change which is lowest.", "r²SCAN can give a metal moments that are too large, or that the real one lacks, and can choose the wrong order."], "caution": "Some of these results are doubtful; see the notes after them.", "values": {"magnetic_order": "ferromagnetic", "kind_of_order_is_decided_in_this_method": true, "net_moment_μB_per_formula_unit": 2.8, "magnetisation_T": 0.36, "site_moments_μB": {"Rh": 1.22, "Pd1": 0.28, "Pd2": 0.43, "Pt": 0.27}, "spin_polarisation_at_fermi_level_percent": -18, "with_spin_orbit": {"sizes_of_spin_moments_μB": {"Rh": 1.18, "Pd": {"from": 0.17, "to": 0.4}, "Pt": 0.17}, "net_spin_moment_μB_per_formula_unit": 2.42}, "without_it_on_the_same_k_points": {"sizes_of_spin_moments_μB": {"Rh": 1.3, "Pd": {"from": 0.37, "to": 0.49}, "Pt": 0.32}, "net_spin_moment_μB_per_formula_unit": 3.18}, "list_of_orders": [{"order": "parallel spins", "energy_meV_per_magnetic_atom": 0}, {"order": "spins opposed in all of the Pd2–Pd2 pairs at 8.03 Å", "energy_meV_per_magnetic_atom": 13.7}, {"order": "no moments", "energy_meV_per_magnetic_atom": 57}]}, "structure": {"cell": {"a": 2.745, "c": 11.883}, "sites": [["Rh", "1a", 0, 0, 0], ["Pd", "1d", 0.5, 0.5, 0.5], ["Pd", "2h", 0.5, 0.5, 0.162], ["Pt", "2g", 0, 0, 0.332]], "relaxed_in": "r²SCAN", "starting_structure": "a calculated one from the Alexandria database"}, "ground_state": {"method": "r²SCAN", "program": "dft", "energy_above_hull_meV_per_atom": 39}, "notes_on_the_results": {"notes": ["By their coarse meshes of k-points, the list's energies can be several meV off.", "The polarisation is averaged over about 0.1 eV, and is negative since it favours the minority spin.", "This is the lowest state found from 16 collinear starts. The list's distances and energies, per Rh, are from rougher runs with fewer k-points, on the structure relaxed from parallel spins. With the two compared states relaxed and with the full k-points, the best other state lies 8.3 meV per Rh higher."]}}